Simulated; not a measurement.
{"formula": "Pd2AuAl2", "space_group": "P4/mbm", "property": "plasma frequency and Fermi velocity", "method": {"name": "r²SCAN", "program": "The DFT code and BoltzTraP2 26.3.1", "known_error": "In our tests on 28 metals, its plasma frequencies missed the measured ones by 13% in the median and were mostly too high, most of all in the magnets Fe and FeSn, at 1.7 and 2.6 times the measured."}, "notes": ["BoltzTraP2 interpolated the bands from 868 irreducible k-points. The sums over the Fermi surface are at 300 K, without spin–orbit coupling. The plasma frequency is Drude's, unscreened. All electrons are taken to have one mean free path λ, which isn't calculated. Correlations that make electrons heavier are left out."], "values": {"plasma_frequency_eV": 5.95, "rms_fermi_velocity_1e5_m_per_s": 8.56, "resistivity_times_mean_free_path_1e-16_ohm_m2": 13.2, "lowest_plasma_frequency_eV": 5.75, "highest_plasma_frequency_eV": 6.34, "resistivity_times_mean_free_path_along_best_axis_1e-16_ohm_m2": 9.42, "resistivity_times_mean_free_path_along_worst_axis_1e-16_ohm_m2": 16.5}, "structure": {"cell": {"a": 7.287, "c": 2.87}, "sites": [["Pd", "4g", 0.1382, 0.6382, 0], ["Au", "2a", 0, 0, 0], ["Al", "4h", 0.3411, 0.8411, 0.5]], "relaxed_in": "r²SCAN", "starting_structure": "a calculated one from the Alexandria database"}, "ground_state": {"method": "r²SCAN", "program": "dft", "energy_above_hull_meV_per_atom": 74, "magnetic_order": "none"}, "notes_on_the_results": {"notes": ["The plasma frequency is 5.75 eV in the ab plane and 6.34 along c, with a root mean square of 5.95. On their own k-mesh, these sums have 0.28 states per eV and atom at the Fermi level.", "The resistivity times λ is 16.5 × 10⁻¹⁶ Ω m² in the ab plane and 9.42 along c, with a harmonic mean of 13.2."]}, "run_times": {"this_property": ["r²SCAN single point with band energies (10 atoms, 288 k-points, bands at 66 k-points): 24 s on 4 vCPUs (Intel Xeon).", "r²SCAN single point with band energies, 6 runs (10 atoms, 288 k-points): from 8 s (bands at 150 k-points) to 19 s (bands at 320 k-points) on 16 vCPUs (Intel Xeon), summing to 72 s.", "BoltzTraP2, band interpolation and Boltzmann transport, 4 runs (10 atoms, 7 bands): from 12 s (66 irreducible k-points) to 16 s (868 irreducible k-points) on 4 vCPUs, summing to 57 s.", "Together these used 25 vCPU-minutes."]}}